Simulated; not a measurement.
{"formula": "P2N7H12Cl", "space_group": "P-1", "property": "orbital make-up of the electronic states", "method": {"name": "r²SCAN+rVV10, with Löwdin's projections of the states", "program": "our DFT code", "known_error": "In our tests on 61 crystals, our DFT code and VASP agreed within 0.05 eV on a centre and 1 point on a share nine times in ten, but another choice of orbitals often changes a share by 10 to 60% of itself, and typically moves a centre by 0.1 eV, or by 0.3 for an early metal's d and 0.7 for a metal's p."}, "notes": ["Our DFT code projects the states on free atoms' orbitals, made orthogonal by Löwdin's method, and our own script averages over energy, so counts and shares are approximate.", "A shell's centre is the mean energy of the middle 80% of its filled states, over all its element's atoms, and its marks are the means around their 10% and 90% points. Its count includes its share of the bonds, so a formally empty shell has one too.", "What a shell has below the lowest energy that is counted, as in the 2s bands of N, O and F, is left out, so its count can be short.", "Energies are from the valence-band top, and states are counted down to −12 eV. A shell may have gaps between its marks, so its centre is a mean and needn't be a level. Weight in a distant band can pull a mark far out, and the centre too.", "The shares of the highest filled and the lowest empty state are means over any states that are degenerate with them. Those within 0.3 eV can differ, since a flatter band nearby can outweigh that state.", "The remaining notes are on the crystal's structure and ground state.", "In a crystal of molecules, the gap in r²SCAN+rVV10 was typically 35 to 45% narrower than by G₀W₀ in our tests."], "caution": "Some of these results are doubtful; see the notes after them.", "structure": {"cell": {"a": 5.701, "b": 7.242, "c": 10.719, "alpha": 108.41, "beta": 103.99, "gamma": 90.6}, "sites": [["P", "2i", 0.0958, 0.3519, 0.1934], ["P", "2i", 0.2794, 0.6948, 0.4333], ["N", "2i", 0.1378, 0.4848, 0.3491], ["N", "2i", 0.1612, 0.1263, 0.1595], ["N", "2i", 0.177, 0.851, 0.3565], ["N", "2i", 0.198, 0.6784, 0.8695], ["N", "2i", 0.2596, 0.7284, 0.5879], ["N", "2i", 0.271, 0.4443, 0.1232], ["N", "2i", 0.4261, 0.2621, 0.5452], ["H", "2i", 0.0033, 0.1613, 0.6908], ["H", "2i", 0.0371, 0.0255, 0.1598], ["H", "2i", 0.121, 0.652, 0.6005], ["H", "2i", 0.2534, 0.9915, 0.4021], ["H", "2i", 0.2772, 0.7721, 0.9638], ["H", "2i", 0.2737, 0.3675, 0.0257], ["H", "2i", 0.3025, 0.5717, 0.8355], ["H", "2i", 0.309, 0.8627, 0.66], ["H", "2i", 0.2921, 0.5914, 0.145], ["H", "2i", 0.3341, 0.0895, 0.172], ["H", "2i", 0.3183, 0.3382, 0.4924], ["H", "2i", 0.377, 0.2576, 0.6296], ["Cl", "2i", 0.3631, 0.1601, 0.8302]], "relaxed_in": "r²SCAN+rVV10", "starting_structure": "a calculated one from the Materials Project"}, "values": {"filled_shells": {"P 3p": {"electrons_per_atom": 1.5, "centre_eV": -6.19, "lower_mark_eV": -8.2, "upper_mark_eV": -3.0}, "N 2p": {"electrons_per_atom": 4.4, "centre_eV": -4.14, "lower_mark_eV": -8.2, "upper_mark_eV": -0.5}, "H 1s": {"electrons_per_atom": 0.5, "centre_eV": -6.68, "lower_mark_eV": -8.7, "upper_mark_eV": -4.7}, "Cl 3p": {"electrons_per_atom": 5.7, "centre_eV": -0.89, "lower_mark_eV": -1.4, "upper_mark_eV": -0.6}}, "shares_within_0.3_eV_of_the_valence_band_top_percent": {"N 2p": 87, "Cl 3p": 9, "H 1s": 1, "P 3p": 1, "the rest": 3}, "shares_within_0.3_eV_of_the_conduction_band_bottom_percent": {"H 1s": 52, "N 2p": 3, "the rest": 44}, "shares_of_the_highest_filled_state_percent": {"N 2p": 80, "Cl 3p": 17, "the rest": 2}, "shares_of_the_lowest_empty_state_percent": {"H 1s": 53, "N 2p": 2, "the rest": 45}}, "ground_state": {"method": "r²SCAN+rVV10", "program": "our DFT code", "energy_above_hull_meV_per_atom": 11, "magnetic_order": "none"}, "notes_on_the_results": {"notes": ["The rest of the states lies in shells that aren't named, such as most elements' outer s, or in no orbital, as between the atoms. At the conduction-band bottom it is so large that the named shells are a poor description."]}, "run_times": {"this_property": ["Our DFT code, r²SCAN+rVV10 single point with density of states (44 atoms, 60 k-points, 480-point k-mesh for the density of states): 71 s on 16 vCPUs (AMD EPYC)."]}}